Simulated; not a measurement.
{"formula": "CuSn(BO3)2", "space_group": "P-1", "property": "Mössbauer parameters", "of": {"nucleus": "119Sn"}, "method": {"name": "r²SCAN", "program": "dft", "known_error": "In our tests its isomer shifts missed 27 measured ones by 0.12 mm/s on average, and its splittings were typically a quarter off, and too large for tin(II)."}, "notes": ["The parameters are for atoms at rest. Velocities are for the γ ray of 23.87 keV. They are calculated without the U, on the structure and in the magnetic order that r²SCAN+U gave. The splitting has the sign of eQVzz, for the excited level's tabulated quadrupole moment Q of −132 mb (Stone, IAEA, INDC(NDS)-0833, 2021).", "The hyperfine field rests on the calculated magnetic order, leaves out its orbital and dipolar parts, and isn't given as a value. At Sb in Pd₂MnSb it was 15% too large (Phys. Rev. C 13, OSTI 7362589).", "The isomer shift is against CaSnO₃ or SnO₂, from the density at the nucleus by a straight line that is fitted to the measured shifts of 27 sites. How well it ranks similar crystals hasn't been tested.", "Spin–orbit coupling is left out, which can move the gradients at and beside Sn. In our tests it moved some heavy elements' by next to nothing, and Bi's in Bi₂Se₃ by over half.", "The gradients are those of the magnetic state, whose order, uneven filling of the orbitals or slight distortion can give a site a gradient or an asymmetry that the structure's symmetry forbids.", "The remaining notes are on the crystal's structure and ground state.", "In our tests on ten oxides and oxychlorides of divalent Cu, the gap in r²SCAN with a U missed measured ones by 0.4 eV on average, and was from 1.0 too narrow to 0.4 too wide.", "r²SCAN+U can choose the wrong magnetic order, or give one to a crystal that really has none."], "caution": "The crystal's structure or ground state is in some doubt; see the notes after the results.", "values": {"sites": {"Sn": {"isomer_shift_mm_per_s": 0.05, "quadrupole_splitting_mm_per_s": 0.8, "Vzz_1e21_V_per_m2": -9.63, "asymmetry": 0.14, "Vzz_axis": "towards a neighbouring O", "contact_hyperfine_field_T": null}}}, "structure": {"cell": {"a": 4.665, "b": 4.695, "c": 5.516, "alpha": 89.06, "beta": 67.22, "gamma": 62.21}, "sites": [["Cu", "1a", 0, 0, 0], ["Sn", "1g", 0, 0.5, 0.5], ["B", "2i", 0.4792, 0.7734, 0.2542], ["O", "2i", 0.1997, 0.0602, 0.2468], ["O", "2i", 0.2212, 0.2301, 0.7488], ["O", "2i", 0.4621, 0.4919, 0.2674]], "relaxed_in": "r²SCAN+U (U = 3 eV on Cu)", "starting_structure": "a calculated one from the Alexandria database"}, "ground_state": {"method": "r²SCAN+U", "program": "dft", "energy_above_hull_meV_per_atom": 42, "magnetic_order": "antiferromagnetic"}, "notes_on_the_results": {"notes": ["At Sn the calculation gives a contact hyperfine field of size 2.4 T.", "By Löwdin's projections, Sn's valence shell holds 0.80 s and 1.38 p electrons, of which the p orbital along the axis of Vzz holds 0.47 electrons, and the two across it 0.45 each on average. These counts move charge from anions to cations, so they compare only between sites with like neighbours, and to about 0.03 electron. In our tests an imbalance of under 0.2 electron followed the gradient poorly. In a few test crystals an s electron was worth about +3.6 mm/s of shift, and a p electron −0.4.", "The remaining notes are on the crystal's structure and ground state.", "The electrons with a U may settle in several states, and this is the lowest that a search found in this cell."]}, "run_times": {"this_property": ["r²SCAN single point, 3 runs (20 atoms, spin-polarised): from 17 s (60 k-points) to 54 s (200 k-points) on 16 vCPUs (AMD EPYC), summing to 1.7 min.", "r²SCAN single point with electric field gradients (20 atoms, 200 k-points, spin-polarised): 30 s on 16 vCPUs (AMD EPYC).", "Together these used 35 vCPU-minutes."]}}